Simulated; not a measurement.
{"formula": "Y5RuSn2", "space_group": "Pnma", "property": "Mössbauer parameters", "of": {"nucleus": "119Sn"}, "method": {"name": "r²SCAN", "program": "dft", "known_error": "In our tests its isomer shifts missed 27 measured ones by 0.12 mm/s on average, and its splittings were typically a quarter off, and too large for tin(II)."}, "notes": ["The parameters are for atoms at rest. Velocities are for the γ ray of 23.87 keV. The splitting has the sign of eQVzz, for the excited level's tabulated quadrupole moment Q of −132 mb (Stone, IAEA, INDC(NDS)-0833, 2021).", "The isomer shift is against CaSnO₃ or SnO₂, from the density at the nucleus by a straight line that is fitted to the measured shifts of 27 sites. How well it ranks similar crystals hasn't been tested.", "Spin–orbit coupling is left out, which can move the gradients at and beside Sn. In our tests it moved some heavy elements' by next to nothing, and Bi's in Bi₂Se₃ by over half."], "values": {"sites": {"Sn": {"isomer_shift_mm_per_s": 1.78, "quadrupole_splitting_mm_per_s": -0.63, "Vzz_1e21_V_per_m2": 7.44, "asymmetry": 0.34, "Vzz_axis": "at 83° to its shortest bond (to Y)"}}}, "structure": {"cell": {"a": 12.21, "b": 9.061, "c": 7.838}, "sites": [["Y", "4c", 0.0022, 0.25, 0.0363], ["Y", "4c", 0.1972, 0.25, 0.6264], ["Y", "4c", 0.2892, 0.25, 0.1502], ["Y", "8d", 0.0696, 0.529, 0.3199], ["Ru", "4c", 0.008, 0.25, 0.4354], ["Sn", "8d", 0.1691, 0.0043, 0.9244]], "relaxed_in": "r²SCAN", "starting_structure": "a guess, made by putting other elements into another crystal's structure, and relaxing or resizing it with learned potentials"}, "ground_state": {"method": "r²SCAN", "program": "dft", "energy_above_hull_meV_per_atom": 0, "magnetic_order": "none"}, "notes_on_the_results": {"notes": ["By Löwdin's projections, Sn's valence shell holds 1.36 s and 3.39 p electrons, of which the p orbital along the axis of Vzz holds 1.09 electrons, and the two across it 1.15 each on average. These counts move charge from anions to cations, so they compare only between sites with like neighbours, and to about 0.03 electron. In our tests an imbalance of under 0.2 electron followed the gradient poorly. In a few test crystals an s electron was worth about +3.6 mm/s of shift, and a p electron −0.4."]}, "run_times": {"this_property": ["r²SCAN single point with electric field gradients, 2 runs (32 atoms): 46 s (72 k-points) and 61 s (120 k-points) on 16 vCPUs (Intel Xeon).", "r²SCAN single point (32 atoms, 96 k-points): 85 s on 16 vCPUs (Intel Xeon).", "Together these used 51 vCPU-minutes."]}}